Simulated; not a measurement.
{"formula": "Ag2ZnAlF7", "space_group": "Imma", "property": "quasiparticle band gap", "method": {"name": "G₀W₀ from r²SCAN with the DFT code's correction for the incomplete basis and the self-energy's off-diagonal terms, without phonons or spin–orbit coupling, but for the values that name the coupling", "program": "The DFT code, with the basis correction and the off-diagonal terms from", "known_error": "In our tests on 29 compounds of Ag, G₀W₀ from r²SCAN with the basis correction and the self-energy's diagonal alone missed 16 measured band gaps by 0.2 eV on average (by 7% in the median) and by 0.4 at worst, and was too wide in 4 and too narrow in 12. It lay from 0.27 eV below to 0.70 eV above the 13 measured optical gaps, which excitons can lower, and differed from them by 9% in the median. Spin–orbit coupling was included in those tests. This record also has the off-diagonal terms, which usually narrow the gaps of Zn's oxides. With them, we have no test against measurement on like compounds."}, "notes": ["For the gap with spin–orbit coupling, each band edge is moved as the coupling moves it in r²SCAN.", "Excitons absorb light below this gap: in our calculations on halides by 0.1 eV in a network with a narrow gap, as in PbI₂, and by 0.5 to 2.3 eV where the gap is wide or the complexes are separate, as in NaCl, LiF and Cs₂TiBr₆.", "Coordinates of k are in the reciprocal axes of the conventional cell."], "caution": "Some of these results are doubtful; see the notes after them.", "structure": {"cell": {"a": 7.204, "b": 10.119, "c": 7.611}, "sites": [["Ag", "4a", 0, 0, 0], ["Ag", "4c", 0.25, 0.25, 0.25], ["Zn", "4d", 0.25, 0.25, 0.75], ["Al", "4b", 0, 0, 0.5], ["F", "4e", 0, 0.25, 0.8639], ["F", "8h", 0, 0.0868, 0.2893], ["F", "16j", 0.1801, 0.1105, 0.5718]], "relaxed_in": "r²SCAN", "starting_structure": "a calculated one from the Materials Cloud three-dimensional crystals database, as copied in the data set Massive Atomic Diversity"}, "values": {"band_gap_eV": 5.96, "gap_type": "indirect, but nearly direct", "valence_top_at": "zone-boundary point k = (0.5, 0, 0.5)", "conduction_bottom_at": "Γ", "least_direct_gap_eV": 6.0, "least_direct_gap_at": "Γ", "numerical_error_eV": 0.4, "quasiparticle_weight_at_valence_top": 0.81, "quasiparticle_weight_at_conduction_bottom": 0.86, "gap_between_the_same_states_in_r²SCAN_eV": 2.26, "gap_between_the_same_states_with_bare_exchange_eV": 13.4, "band_gap_with_spin_orbit_eV": 5.89, "least_direct_gap_with_spin_orbit_eV": 5.93}, "ground_state": {"method": "r²SCAN", "program": "dft", "energy_above_hull_meV_per_atom": 1, "band_gap_eV": 2.26, "magnetic_order": "none"}, "notes_on_the_results": {"notes": ["Other k-points, in another valley or along a flat band, lie so near an edge in energy that whether the gap is direct is too close to tell. Taken at face value, the valence band is 0.01 eV lower at a point near k = (0.5, 0, 0) than at the zone-boundary point k = (0.5, 0, 0.5).", "On 16 k-points, with the screening and the empty bands cut off at 100 eV, G₀W₀'s gap is an unconverged 4.99 eV between the two states that form the edges with the basis correction, but before the bands mix. Extrapolating the mesh, from 8 and 16 points, changes that by −0.02 eV. The DFT code's own correction for the incomplete basis, taken from two further runs on that finer mesh, one without it and one with it and with the program's own choice of bands and screening cutoff, changes it by +1.00 eV. The self-energy's off-diagonal terms, which let the bands mix, are from one more run on that mesh, and change the gap by −0.02 eV. The numerical error is about ±0.40 eV, mostly from the basis. The basis's share of that error isn't measured for this crystal, but is taken as 40% of the correction, and at least 0.25 eV. That of the mixing isn't estimated, and is left out.", "G₀W₀ more than doubles r²SCAN's gap, so it depends more than usual on that start. In our tests on 14 such crystals (with an extrapolated basis), a start from HSE06 gave 0.1 to 1.3 eV more, with a median of 0.45.", "Where r²SCAN mixes Zn's filled 3d levels into the valence top, the off-diagonal terms can undo part of that and raise the top, though no second code has checked by how much.", "The weights Z, the gaps between the same states and any remark on the bands' order are for the states before they mix.", "The compact d levels of Ag and Zn converge very slowly with the basis in GW, so where they form a band edge, the gap rests on the DFT code's correction for that basis, and may be off by a few tenths of an eV. Its accuracy isn't established for Zn, where the error may be larger.", "The quasiparticle equation is linearised, but for the off-diagonal terms' effect, which is the difference between its roots with and without them. The weights Z are from the runs without the basis correction.", "The DFT code gives the quasiparticle levels and their correction for the basis, and our own scripts extrapolate them in k-points and interpolate them onto a denser mesh of k-points."]}, "run_times": {"this_property": ["G₀W₀@r²SCAN quasiparticle energies with their ground state (22 atoms, 2×2×2 k-mesh, 732 bands, 100 eV screening cutoff): 23 s on 4 vCPUs (AMD EPYC).", "G₀W₀@r²SCAN quasiparticle energies with their ground state (22 atoms, 16 k-points, 732 bands, 100 eV screening cutoff): 13 s on 16 vCPUs (AMD EPYC).", "r²SCAN single point with band energies (22 atoms, 45 k-points, bands at 1 k-point): 9 s on 4 vCPUs (AMD EPYC).", "G₀W₀@r²SCAN quasiparticle energies without the basis correction, with their ground state (22 atoms, 16 k-points, 732 bands, 100 eV screening cutoff): 46 s on 4 vCPUs (Intel Xeon).", "G₀W₀@r²SCAN quasiparticle energies with the basis correction, with their ground state (22 atoms, 16 k-points, 484 bands, 101 eV screening cutoff): 47 s on 4 vCPUs (Intel Xeon).", "G₀W₀@r²SCAN quasiparticle energies with the basis correction and off-diagonal terms, with their ground state (22 atoms, 16 k-points, 484 bands, 101 eV screening cutoff): 92 s on 4 vCPUs (Intel Xeon).", "r²SCAN+SOC single point with band energies (22 atoms, 45 k-points, with a search for the band edges over many further k-points): 21 s on 16 vCPUs (AMD EPYC).", "Together these used 24 vCPU-minutes."]}}